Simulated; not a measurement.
{"material": "Pm-3m Ti₃InN(111) on Pm-3m NdB₆(111)", "family": "joints between two conductors", "design": {"substrate": "NdB6", "film": "Ti3InN", "fit": 1}, "method": "One abrupt interface between two stoichiometric slabs in vacuum, at 0 K, with the film strained to the substrate. Indices are on the axes of each space group's standard setting. Each crystal was relaxed beforehand in r²SCAN+rVV10 in VASP. The learned potential PET-MAD ranked its faces and endings, and with D3 chose the arrangement, and but for magnetic metals and some other magnets set the film's thinning and inner displacements and each slab's far face, which DFT holds as they are. r²SCAN+rVV10 in our DFT code (PAW, 480 eV, dipole correction) relaxed up to 6 Å on each side of the interface, and the same atoms of each slab alone, for up to three pairs of endings. The values are those of the pair with the highest work of separation less the cost of its two cuts, which is the potential's less what the bare slabs gain in DFT.", "check_against_measurements": {"summary": "The works were compared with published values for 30 pairs. The 6 pairs of solid elements, whose values rest on estimated surface energies, were 0.27 J/m² off (root mean square), but the 24 of a metal on a carbide, nitride or boride, mostly measured as liquid drops and then raised by 28% (the median by which the solid metals' calculated surface energies exceed their liquids' measured surface tensions), were 1.3 J/m² too high on average, and their differences hardly beat predicting none (1.15 against 1.26 J/m²). The work functions of 41 faces, nearly all of elements, were 0.31 eV off, and 0.11 eV too low on average. Works between other compounds, and the distance, are unchecked. About a fifth of the library was added after this comparison: most of its magnets, ordered alloys and semimetals, every crystal of over 24 atoms, and those with Pr, Nd or a noble gas.", "properties": {"work of separation": {"bar": "missed, with an error in a change of 1.18 J/m², against a bar of 0.45 and 1.44 for predicting no change", "least_change_taken_as_resolved": "1.45 J/m²"}, "contact potential": {"bar": "missed, with an error in a change of 0.41 eV, against a bar of 0.30 and 0.82 for predicting no change", "least_change_taken_as_resolved": "0.45 eV"}}}, "warnings": ["The 4f electrons of Nd are held in the core, as for a trivalent atom, by pslibrary's PAW files with an added f projector that was set by agreement with VASP.", "Nothing tests how far the two crystals would react in time, or whether this interface could be grown. Other faces, endings or oxygen contents can give very different values."], "substrate": {"formula": "NdB6", "space_group": "Pm-3m", "lattice_lengths_A": [4.124, 4.124, 4.124], "face": "(111)", "cells_in_the_ending": 1, "outer_planes_before_relaxing": "B₃, Nd at 0.5 Å, B₃ at 1.0 Å, B₃ at 2.4 Å", "on_the_relaxed_bare_face": "each element's outermost atom lies at a depth of 0.0 Å for B and 0.5 Å for Nd", "bare_work_function_eV": 4.11}, "film": {"formula": "Ti3InN", "space_group": "Pm-3m", "lattice_lengths_A": [4.179, 4.179, 4.179], "face": "(111)", "cells_in_the_ending": 1, "outer_planes_before_relaxing": "Ti₃In, N at 1.2 Å, Ti₃In at 2.4 Å", "on_the_relaxed_bare_face": "each element's outermost atom lies at a depth of 0.0 Å for In, 0.5 Å for Ti and 1.6 Å for N", "note": "The lattice lengths are the unstrained crystal's, and the bare levels the strained film's.", "bare_work_function_eV": 4.58}, "fit": "1 cell of Ti₃InN(111) on 1 of NdB₆(111), with [1-10] along [10-1], in 29.5 Å² and 60 atoms; the film is strained by −1.3% and −1.3% in the plane and +1.6% along its normal", "values": {"work_of_separation_J_per_m2": 3.71, "shortest_distance_across_A": 2.36, "contact_potential_eV": 0.47}, "standard_errors": {}, "definitions": {"work_of_separation_J_per_m2": "The energy to part the interface into two relaxed slabs, with the film still strained.", "shortest_distance_across_A": "The shortest distance between an atom of the substrate and one of the film.", "contact_potential_eV": "The film's work function less the substrate's, on the bare faces that join."}, "search": ["the learned potential PET-MAD, with D3's dispersion, relaxed 32 placings of 2 pairs of endings, and has a work of separation of 3.63 J/m² for this one", "NdB₆ ends, before relaxing and in one cell of its face, in B₃, Nd at 0.5 Å, B₃ at 1.0 Å, B₃ at 2.4 Å", "Ti₃InN ends, before relaxing and in one cell of its face, in Ti₃In, N at 1.2 Å, Ti₃In at 2.4 Å", "the potential has no spin, and was given La in place of Nd"], "other_endings": ["in the same DFT with Ti₃InN ending in N, Ti₃In at 1.2 Å, N at 2.4 Å, which ranks 1.05 J/m² behind: contact potential +0.75 eV and work of separation 2.64 J/m², with a bare work function of 4.86 eV for Ti₃InN and N–B nearest across (its joined cell's furthest atom, of Ti, moved 1.07 Å)"], "bonding": "shortest distance across 2.36 Å (Ti–B, the film's atom first); contacts within 1.17 times their covalent radii and 0.7 Å of both atoms' shortest: Ti–B 33.9 per nm² at 2.36–2.56 Å, In–B 6.8 per nm² at 2.53 Å, In–Nd 3.4 per nm² at 3.10 Å", "structure": {"cell_A": [[5.833, 0.0, 0.0], [-2.916, 5.051, 0.0], [0.0, 0.0, 38.4]], "symbols": "B B B Nd B B B B B B Nd B B B B B B Nd B B B B B B Nd B B B B B B Nd B B B N Ti Ti Ti In N Ti Ti Ti In N Ti Ti Ti In N Ti Ti Ti In N Ti Ti Ti In", "substrate_atoms": 35, "positions_from_the_learned_potential_A": [[5.03, 0.46, 7.66], [2.92, 4.12, 7.65], [0.81, 0.46, 7.65], [-0.01, 3.37, 8.07], [3.78, 1.19, 8.4], [2.92, 2.67, 8.39], [2.06, 1.19, 8.4], [2.05, 2.19, 9.87], [2.92, 0.69, 9.88], [3.78, 2.18, 9.88], [2.92, 5.05, 10.43], [0.88, 2.86, 10.85], [-0.0, 4.38, 10.86], [-0.88, 2.86, 10.86], [-0.87, 3.87, 12.3], [0.0, 2.36, 12.3], [0.87, 3.87, 12.3], [2.92, 1.68, 12.82], [-2.04, 4.55, 13.28], [-0.0, 1.01, 13.28], [2.04, 4.55, 13.29], [4.96, 0.51, 14.71], [2.92, 4.04, 14.71], [0.88, 0.51, 14.7], [0.0, 3.36, 15.43], [3.79, 1.18, 15.72], [2.92, 2.7, 15.72], [2.05, 1.18, 15.7], [2.0, 2.2, 17.15], [2.91, 0.63, 17.15], [3.79, 2.19, 17.19], [0.05, 0.03, 17.4], [0.82, 2.73, 18.26], [-0.15, 4.39, 18.27], [-0.96, 2.82, 18.36], [1.8, 4.41, 30.75], [0.36, 0.21, 29.93], [3.23, 0.21, 29.93], [1.8, 2.7, 29.93], [-1.12, 2.72, 29.79], [1.8, 1.04, 28.63], [3.25, 1.88, 27.4], [0.34, 1.88, 27.39], [-1.12, 4.41, 27.39], [1.8, 4.41, 27.36], [-1.12, 2.72, 26.18], [0.34, 3.56, 24.96], [3.25, 3.56, 24.95], [4.72, 1.04, 24.96], [1.8, 1.03, 24.96], [1.76, 4.39, 23.71], [0.36, 0.21, 22.58], [3.26, 0.25, 22.44], [1.84, 2.71, 22.44], [-1.1, 2.73, 22.63], [1.78, 1.03, 21.19], [2.8, 1.61, 19.35], [0.07, 1.69, 20.24], [-1.42, 4.27, 20.24], [1.58, 4.28, 20.1]], "relaxed_positions_A": [[5.03, 0.46, 7.66], [2.92, 4.12, 7.65], [0.81, 0.46, 7.65], [-0.01, 3.37, 8.07], [3.78, 1.19, 8.4], [2.92, 2.67, 8.39], [2.06, 1.19, 8.4], [2.05, 2.19, 9.87], [2.92, 0.69, 9.88], [3.78, 2.18, 9.88], [2.92, 5.05, 10.43], [0.88, 2.86, 10.85], [-0.0, 4.38, 10.86], [-0.88, 2.86, 10.86], [-0.87, 3.87, 12.3], [0.0, 2.36, 12.3], [0.87, 3.87, 12.3], [2.92, 1.68, 12.82], [-2.04, 4.54, 13.26], [-0.0, 1.01, 13.26], [2.04, 4.55, 13.26], [4.95, 0.51, 14.69], [2.92, 4.04, 14.69], [0.88, 0.51, 14.68], [-0.01, 3.36, 15.4], [3.79, 1.17, 15.68], [2.91, 2.7, 15.68], [2.04, 1.18, 15.66], [1.99, 2.19, 17.11], [2.89, 0.62, 17.11], [3.8, 2.19, 17.13], [0.03, 0.03, 17.36], [0.82, 2.75, 18.21], [-0.12, 4.39, 18.21], [-0.96, 2.81, 18.3], [1.82, 4.41, 30.71], [0.38, 0.21, 29.89], [3.25, 0.21, 29.9], [1.82, 2.7, 29.9], [-1.1, 2.73, 29.75], [1.82, 1.04, 28.6], [3.27, 1.88, 27.36], [0.37, 1.88, 27.35], [-1.09, 4.41, 27.36], [1.82, 4.41, 27.33], [-1.1, 2.72, 26.15], [0.36, 3.56, 24.93], [3.27, 3.56, 24.92], [4.74, 1.04, 24.92], [1.82, 1.04, 24.92], [1.79, 4.39, 23.66], [0.39, 0.22, 22.58], [3.3, 0.26, 22.38], [1.88, 2.72, 22.38], [-1.1, 2.73, 22.55], [1.79, 1.03, 21.14], [2.85, 1.64, 19.3], [0.1, 1.71, 20.19], [-1.38, 4.28, 20.19], [1.62, 4.3, 20.05]], "largest_force_eV_per_A": 0.058}, "run_times": ["structure search with the learned potential PET-MAD and D3 (60 atoms): 156 s on 16 vCPUs (Intel Xeon).", "r²SCAN+rVV10 relaxation of a slab in our DFT code, 5 runs (25 to 60 atoms): 90 to 221 s each on 16 vCPUs (Intel Xeon).", "r²SCAN+rVV10 single point of a slab in our DFT code, 5 runs (25 to 60 atoms): 30 to 164 s each on 16 vCPUs (Intel Xeon)."]}